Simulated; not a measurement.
{"formula": "ScCl", "space_group": "R-3m", "property": "plasma frequency and Fermi velocity", "method": {"name": "r²SCAN+rVV10", "program": "The DFT code and BoltzTraP2 26.3.1", "known_error": "In our tests on 28 metals, its plasma frequencies missed the measured ones by 13% in the median and were mostly too high, most of all in the magnets Fe and FeSn, at 1.7 and 2.6 times the measured."}, "notes": ["BoltzTraP2 interpolated the bands from 595 irreducible k-points. The sums over the Fermi surface are at 300 K, without spin–orbit coupling. The plasma frequency is Drude's, unscreened. All electrons are taken to have one mean free path λ, which isn't calculated. Correlations that make electrons heavier are left out.", "These are the figures of the magnetic order that is given, and can change much with that order.", "The remaining notes are on the crystal's structure and ground state.", "Without a U, r²SCAN+rVV10 can turn an insulating oxide or halide with moments into a metal.", "r²SCAN+rVV10 can give a metal moments that are too large, or that the real one lacks, and can choose the wrong order."], "caution": "The crystal's structure or ground state is in some doubt; see the notes after the results.", "values": {"plasma_frequency_eV": 1.3, "rms_fermi_velocity_1e5_m_per_s": 1.51, "resistivity_times_mean_free_path_1e-16_ohm_m2": 56.2, "lowest_plasma_frequency_eV": 0.62, "highest_plasma_frequency_eV": 1.53, "resistivity_times_mean_free_path_along_best_axis_1e-16_ohm_m2": 44.7, "resistivity_times_mean_free_path_along_worst_axis_1e-16_ohm_m2": 116, "spin_polarisation_of_current_percent": 35}, "structure": {"cell": {"a": 3.459, "c": 26.536}, "sites": [["Sc", "6c", 0, 0, 0.214], ["Cl", "6c", 0, 0, 0.3913]], "relaxed_in": "r²SCAN+rVV10", "starting_structure": "a calculated one from the Materials Project"}, "ground_state": {"method": "r²SCAN+rVV10", "program": "dft", "energy_above_hull_meV_per_atom": 0, "magnetic_order": "ferromagnetic", "kind_of_order_is_decided_in_this_method": false}, "notes_on_the_results": {"notes": ["The plasma frequency is 1.53 eV in the ab plane and 0.62 along c, with a root mean square of 1.30.", "The resistivity times λ is 44.7 × 10⁻¹⁶ Ω m² in the ab plane and 116 along c, with a harmonic mean of 56.2.", "The mean plasma frequency is 1.06 eV for the majority spin and 0.74 eV for the minority spin, which add in squares. In these sums the two spins have 0.07 and 0.57 states per eV and atom, with root-mean-square velocities of 3.66 and 0.91 × 10⁵ m/s. With one relaxation time, the current's spin polarisation is 35%, in favour of the majority spin.", "The remaining notes are on the crystal's structure and ground state.", "The magnetic order is undecided, since the lowest states are too close to rank with confidence."]}, "run_times": {"this_property": ["r²SCAN+rVV10 single point with band energies, 5 runs (4 atoms, 3,136 k-points, spin-polarised): from 11 s (bands at 88 k-points) to 17 s (bands at 595 k-points) on 16 vCPUs (AMD EPYC), summing to 75 s.", "BoltzTraP2, band interpolation and Boltzmann transport, 3 runs (4 atoms, 4 bands): from 3 s (88 irreducible k-points) to 5 s (595 irreducible k-points) on 4 vCPUs (AMD EPYC), summing to 12 s.", "Together these used 21 vCPU-minutes."]}}